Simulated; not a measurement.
{"material": "amorphous Ti₆₀Nb₂₆Hf₁₄ oxide", "nominal_atomic_percent": {"Hf": 4.47, "Nb": 8.31, "O": 68.05, "Ti": 19.17}, "how_its_cells_were_made": "The learned potential PET-MAD-S 1.6 cooled 6 melts of about 98 atoms (starting temperature 3200 to 4200 K) at 69 to 93 K/ps, with its pressure corrected to DFT's, to 45% of their starting temperature, and then to 300 K in a few ps. VASP, in r²SCAN+rVV10 without spin, then relaxed each glass's atoms and volume at 0 K. Springs kept the hot anions from pairing. So fast a quench leaves more disorder than a real glass has, and the composition may really crystallise or unmix.", "cell": "Number 3 of 6. One cell's values scatter about the glass's.", "atoms_in_the_cell": {"Hf": 4, "Nb": 8, "O": 66, "Ti": 19}, "structure": {"method": "A learned potential's quench, last relaxed in r²SCAN+rVV10 by our DFT code.", "cubic_cell_side_angstrom": 10.545, "positions_angstrom": {"Hf": [[6.2, 6.16, 2.92], [8.02, 9.03, 8.14], [9.56, 8.67, 5.18], [3.6, 3.66, 6.04]], "Nb": [[2.99, 7.24, 5.18], [0.04, 5.67, 5.1], [1.15, 7.56, 2.17], [2.12, 2.09, 3.04], [5.53, 0.69, 1.81], [6.13, 9.18, 5.15], [9.1, 2.85, 4.51], [0.83, 3.08, 0.36]], "O": [[9.11, 6.66, 5.22], [5.66, 9.39, 7.48], [5.84, 6.82, 0.78], [0.42, 4.08, 9.4], [6.75, 9.51, 1.52], [6.33, 8.0, 3.73], [3.44, 3.41, 8.22], [4.8, 4.75, 2.02], [6.7, 0.42, 5.7], [2.41, 0.67, 4.31], [2.1, 3.78, 1.61], [8.08, 0.44, 8.18], [8.6, 1.79, 3.14], [9.53, 1.75, 6.11], [4.2, 8.71, 9.47], [4.73, 2.61, 0.05], [0.74, 1.63, 1.83], [4.74, 2.15, 5.4], [4.1, 9.02, 5.1], [5.33, 0.07, 10.46], [1.99, 1.87, 10.05], [2.97, 3.61, 3.96], [4.15, 6.39, 3.8], [2.66, 6.53, 1.51], [8.1, 6.94, 2.15], [3.31, 0.43, 7.99], [6.66, 5.47, 4.75], [1.59, 6.01, 3.8], [5.55, 4.1, 6.92], [6.77, 8.06, 9.4], [0.97, 7.4, 5.76], [0.24, 6.49, 8.47], [7.53, 3.15, 5.42], [7.81, 5.93, 7.8], [0.44, 10.04, 5.37], [5.72, 1.72, 8.15], [3.52, 0.96, 2.14], [5.2, 6.11, 8.55], [2.1, 2.45, 6.41], [6.36, 4.34, 9.99], [9.68, 4.54, 3.78], [2.94, 5.54, 6.01], [10.33, 4.61, 6.59], [0.05, 6.14, 1.48], [4.18, 9.07, 1.8], [1.18, 9.27, 9.03], [2.3, 8.43, 3.61], [8.6, 5.68, 10.16], [8.18, 9.65, 4.0], [8.71, 3.33, 8.32], [1.09, 8.99, 1.05], [9.56, 3.44, 1.09], [9.94, 1.31, 10.09], [9.22, 8.95, 9.81], [5.69, 2.34, 2.63], [9.83, 8.68, 7.26], [9.31, 10.25, 1.5], [7.33, 4.56, 2.06], [7.65, 8.52, 6.18], [5.33, 7.21, 6.2], [10.13, 8.18, 3.22], [7.2, 1.68, 0.86], [0.55, 2.35, 4.29], [5.39, 10.44, 3.58], [2.9, 7.85, 7.2], [0.61, 1.1, 7.78]], "Ti": [[4.59, 7.73, 7.95], [6.43, 5.68, 6.48], [8.92, 1.54, 1.29], [5.97, 3.54, 1.25], [6.25, 2.05, 6.24], [8.33, 8.88, 2.39], [0.02, 9.91, 10.33], [3.08, 5.22, 2.67], [9.57, 5.05, 8.42], [3.51, 9.9, 3.46], [0.94, 7.98, 7.79], [9.36, 1.69, 8.16], [5.32, 8.59, 0.5], [2.27, 1.85, 8.26], [0.78, 1.16, 5.78], [8.97, 5.37, 1.4], [5.14, 3.31, 9.0], [6.76, 6.21, 9.67], [4.89, 0.02, 8.69]]}}, "density": {"method": "The volume that VASP's r²SCAN+rVV10 gave after the learned potential's quench.", "known_error": "It was 4% from the measured density (root mean square) in 45 oxide glasses and dense films.", "g_per_cm3": 4.85}, "thermal_conductivity": {"method": "Calculated by the harmonic theory of Allen and Feldman, in r²SCAN+rVV10 without spin, by our plane-wave PAW DFT code. That relaxed the cell's atoms again at its volume, to 0.003 eV/Å, and found its force constants by perturbation theory, at 500 eV and Γ. They were interpolated to 4×4×4 wavevectors, with the long-ranged forces of the Born charges. A mode's diffusivity sums its couplings to the others by the heat flux, and we gave that sum's delta function a Gaussian's standard deviation of 1.2 meV, which is four spacings of the lower half of the modes. The modes have Bose–Einstein statistics, and the structure is frozen at every temperature. Anharmonicity, the long free paths of sound waves, any electrons' heat and a film's interfaces are left out.", "known_error": "It usually reads low, and it failed its check on films. For about 55 bulk oxide glasses at room temperature, it gave a median 0.8 of the measured value, and 0.65 to 1.1 for eight in ten. About a quarter of those were measured as diffusivities, which we multiplied by our own heat capacities. For 19 oxide and nitride films the median was 0.8 too, but that range was 0.5 to 1.6, and it predicted the changes between one laboratory's films no better than assuming none. In–Zn and In–Ga–Zn oxides read 0.45 to 0.75, and no oxide of Hf or Zr could be checked. Other temperatures are nearly unchecked, and the cold values can be much lower still, as Si₃N₄'s was at 100 K.", "cautions": ["Some of these results are doubtful; see the notes after them."], "at_300_k_w_per_m_k": 0.972, "along_x_y_and_z_at_300_k_w_per_m_k": [0.895, 1.07, 0.952], "by_temperature_w_per_m_k": {"100 K": 0.462, "150 K": 0.652, "200 K": 0.793, "250 K": 0.896, "300 K": 0.972, "400 K": 1.07, "500 K": 1.13, "600 K": 1.16}, "notes_on_the_results": {"cautions": ["In this cell, some interpolated modes away from Γ are imaginary, and are left out."]}}, "dielectric_response": {"method": "Perturbation theory in r²SCAN+rVV10 by our DFT code, on a shifted 2×2×2 mesh, with the ions' part from the harmonic modes at Γ. One soft mode can dominate that part in a cell.", "known_error": "These weren't themselves checked against measurements. In 356 oxide cells both constants were a median 2% above those of a method in VASP, whose static constant erred by about 25% against measured oxides. That one was 1.6 to 1.8 times too high for five of nine films with much La or Zr, and only 0.4 to 0.6 of the four highest measured constants, those of Nb₂O₅, SrTa₂O₆, LaLuO₃ and a bismuth borate.", "electronic_dielectric_constant": 5.22, "static_dielectric_constant": 28.7, "mean_born_charges_e": {"Hf": 5.55, "Nb": 6.32, "O": -2.61, "Ti": 5.24}}, "run_times": ["r²SCAN+rVV10 relaxation, perturbation theory with a field and Allen–Feldman sums in our DFT code (97 atoms): 488 s on 16 vCPUs (AMD EPYC)."]}